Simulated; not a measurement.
{"formula": "Ti3Al", "space_group": "Pmmn", "property": "vacancy", "of": {"defect": "Ti vacancy", "charge": 0}, "method": {"name": "r²SCAN supercell, relaxed in a fixed cell", "program": "dft", "known_error": "In 25 pure metals the vacancy's energy was 0.3 eV from the measured one on average and up to 1.1 eV off; no alloy or metallic compound was checked, and of magnetic compounds only two oxides, whose O vacancies were 0.3 and 0.9 eV too high."}, "notes": ["An element's sites are numbered in the order in which the structure lists them."], "caution": "The crystal's structure or ground state is in some doubt; see the notes after the results.", "structure": {"origin_choice": 2, "cell": {"a": 4.642, "b": 5.589, "c": 5.149}, "sites": [["Ti", "2a", 0.25, 0.25, 0.1387], ["Ti", "4e", 0.25, 0.0024, 0.6524], ["Al", "2b", 0.25, 0.75, 0.1644]], "relaxed_in": "r²SCAN", "starting_structure": "a calculated one from the Open Quantum Materials Database"}, "values": {"formation_energy_with_its_atom_put_in_its_element_eV": null, "element_as": null, "change_of_net_moment_muB": null}, "ground_state": {"method": "r²SCAN", "program": "dft", "energy_above_hull_meV_per_atom": 13, "magnetic_order": "antiferromagnetic"}, "notes_on_the_results": {"notes": ["Its energy isn't settled. It changes the moments of atoms over 5.1 Å away by up to 0.8 μB, so the supercell has left the crystal's magnetic state. In a supercell of 64 atoms that repeats every 10.8 Å, the calculation gave 2.16 eV for the vacancy on Ti2, against ω-Ti (space group P6/mmm, lower in r²SCAN than its usual form). The cell's net moment changed by 0.93 μB. A lone vacancy's energy in this crystal may be very different, so nothing here counts as a value. A learned potential (PET-OMat) gave DFT its first guess.", "The remaining notes are on the crystal's structure and ground state.", "The crystal lies 13 meV per atom above another structure of this formula, one from the Materials Project in space group P6_3/mmc.", "DFT often gives a metal weak moments that the real one lacks, so this one's may not be real."]}, "run_times": {"this_property": ["The learned potential PET-OMat, relaxations of a supercell with a vacancy (63 atoms, 2 defect positions): 28 s on 16 vCPUs (AMD EPYC).", "r²SCAN relaxation in a fixed cell, 3 runs (16 k-points, spin-polarised): from 1.9 min (64 atoms, 4 steps) to 9.6 min (63 atoms, 7 steps) on 16 vCPUs (AMD EPYC), summing to 14 min.", "r²SCAN single point, 4 runs (spin-polarised): from 57 s (8 atoms, 1,512 k-points) to 17 min (63 atoms, 189 k-points) on 16 vCPUs (AMD EPYC), summing to 24 min.", "r²SCAN single point (8 atoms, 128 k-points, spin-polarised): 19 s on 4 vCPUs (AMD EPYC).", "Together these used 10 vCPU-hours.", "Its runs, timed or not, include those on the perfect crystal, but not any shared ones behind its element's energy."]}}